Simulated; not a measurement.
{"property": "binding energies and charge levels of a defect pair", "host": "wurtzite ZnO", "formula": "ZnO", "space_group": "P6_3mc", "defect": "Cu on a site of Zn next to In on a site of Zn", "symbol": "Cu_Zn–In_Zn", "method": "The defects' values and the gaps are calculated by DFT, and not measured. The main ones are the hybrid HSE06's, with PBE0's and r²SCAN's beside them where those were obtained. The program is the DFT code, a plane-wave PAW code, at 420 eV, with one mean-value k-point in each supercell. In every functional the cell is held at r²SCAN's lattice, and the host's sites and the distances between them are r²SCAN's. At each charge r²SCAN relaxed many starts in the small cell (sites, bonds made or broken, spins and random moves), and the best of those in the main cell. HSE06 then relaxed the best few at the charges that might be stable, with further starts where a carrier might settle on one atom. PBE0, whose gap is wider, relaxed HSE06's lowest states again. Charged cells have Kumagai and Oba's correction (Phys. Rev. B 89, 195205), by our own code, with the static permittivity. Band edges are the perfect crystal's in the same functional, a hybrid's from a coarse mesh plus r²SCAN's change to a fine one, and they aren't shifted to the measured gap. As a check of the size, r²SCAN's lowest structures were relaxed again in the large cell. There is no spin–orbit coupling, dispersion term or vibrational energy. Each run's spin is collinear and fixed. Open shells with no net spin were tried only on dangling bonds in a covalent crystal, or where some moments had turned over by themselves. Holes on separate anions were mostly tried only with parallel spins, so their net spin is undecided.", "known_error": "Against 60 measured levels of pairs, most of them in Si and none a deep one in an oxide, this method's HSE06 missed by 0.09 eV on average and by at most 0.42, so close levels or spins may be in the wrong order, and 14 of the 60 came out metastable or at or beyond a band's edge. Against 18 measured binding energies HSE06 missed by 0.21 eV on average and by at most 0.74, nearly always binding too strongly. Other functionals' values weren't checked against measurements. Levels in wide-gap oxides and nitrides are probably less sure, since they move with the share of exact exchange. The large cell moved about 95% of r²SCAN's levels and bindings by 0.09 eV or less, though it tends to move a layered host's further. Searching 61 defects again, with three times the random moves, found a lower state in HSE06 for 5 of them, by 0.2 to 0.5 eV, and at 7 of 183 stable charges.", "definitions": "The two parts are nearest neighbours of their kinds of site, and an interstitial lies beside its partner or on an atom beside it. A binding energy is the separate parts' energy less the pair's, so it's positive where they attract. At a fixed charge the parts share it in the cheapest way that their counted states allow, which may leave a hole (h⁺) or an electron (e⁻) to the crystal. At a given Fermi level each has its own stable charge, and electrons come and go at that level. A neutral defect is the lowest of its neutral state and its charged ones with their carriers given to the crystal, at the band's edge or self-trapped. Each charge has the lowest sites, shape and spin that were found for it, so a level may join states on unlike sites. Levels are thermodynamic. Stable charges, structures and unlabelled values are HSE06's. A level at or just beyond an edge is of a localised state, and may lie inside the real gap, above all where HSE06's is too narrow. Another functional's values are for the same charges, from its own valence band, and may lie outside its own gap. They're left out where no such state was obtained in it, or its lowest isn't counted. A state isn't counted if a carrier has over 30% of its weight spread on the far half of the atoms, so shallow, hydrogen-like levels are missing, and such a donor or acceptor shows as charged across the gap. Nor is one in which the host breaks down at an extreme charge, by joining its anions with more holes than the parts bring or by further atoms leaving their sites, though most that have a milder charge's shape do count, as do most pairs with v_O at +2. Such states weren't searched in full. A state's energy is its cell's less the perfect cell's, with its electrons exchanged at the valence band's top and no reservoir for its atoms. Its nearest atoms are in Å from its middle. An atom's moment is the spin in its share of the cell, which can be a neighbour's dangling bond's. A small v is a vacancy.", "notes_with_values_in_HSE06_unless_they_name_another_method": [], "band_gap_eV": {"HSE06": 2.53, "PBE0": 3.21, "r2SCAN": 1.24}, "binding_energies": {"at_fixed_charge": [{"reaction": "Cu_Zn(0) + In_Zn(+1) → Cu_Zn–In_Zn(+1)", "binding_eV": {"HSE06": 0.08, "PBE0": 0.09, "r2SCAN": 0.11, "r2SCAN_in_the_large_cell": 0.1}}, {"reaction": "Cu_Zn(0) + In_Zn(+1) + e⁻ → Cu_Zn–In_Zn(0)", "binding_eV": {"HSE06": 0.33}}], "by_fermi_level_in_HSE06": [{"fermi_level": "the valence band's top", "reaction": "Cu_Zn(+1) + In_Zn(+1) + e⁻ → Cu_Zn–In_Zn(+1)", "binding_eV": {"HSE06": -0.11}}, {"fermi_level": "mid-gap", "reaction": "Cu_Zn(0) + In_Zn(+1) → Cu_Zn–In_Zn(+1)", "binding_eV": {"HSE06": 0.08}}, {"fermi_level": "the conduction band's bottom", "reaction": "Cu_Zn(0) + In_Zn(+1) + e⁻ → Cu_Zn–In_Zn(0)", "binding_eV": {"HSE06": 0.33}}], "between_neutral_defects_in_HSE06": {"binding_eV": {"HSE06": 0.33}, "with_their_carriers_in_the_crystal": ["In_Zn(+1)"]}, "further_apart_in_r2SCAN": {"charge": 0, "about": "Some pairings beyond nearest neighbours, on the nearest pair's kinds of site, each relaxed once at its spin, with no search. A negative energy means that it's bound more strongly.", "pairings": [{"sites_apart_Å": 4.56, "energy_above_the_nearest_pair_eV": {"r2SCAN": 0.22}}, {"sites_apart_Å": 4.56, "energy_above_the_nearest_pair_eV": {"r2SCAN": 0.23}}, {"sites_apart_Å": 4.56, "energy_above_the_nearest_pair_eV": {"r2SCAN": 0.24}}]}}, "stable_charges_in_HSE06": [1, 0], "charge_transition_levels": [{"transition": "(+1/0)", "above_valence_band_eV": {"HSE06": 2.28, "PBE0": 2.66, "r2SCAN": 1.17, "r2SCAN_in_the_large_cell": 1.15}, "below_conduction_band_in_HSE06_eV": 0.25}], "parts_alone": {"Cu_Zn": {"stable_charges_in_HSE06": [1, 0], "charge_transition_levels": [{"transition": "(+1/0)", "above_valence_band_eV": {"HSE06": 0.2, "PBE0": 0.55, "r2SCAN": 0.05, "r2SCAN_in_the_large_cell": 0.06}, "below_conduction_band_in_HSE06_eV": 2.33}], "levels_at_or_just_beyond_an_edge_in_HSE06": [{"transition": "(0/-1)", "above_valence_band_eV": {"HSE06": 2.79, "PBE0": 3.16, "r2SCAN": 1.64, "r2SCAN_in_the_large_cell": 1.6}, "below_conduction_band_in_HSE06_eV": -0.26, "below_conduction_band_in_PBE0_eV": 0.05}]}, "In_Zn": {"stable_charges_in_HSE06": [1], "charge_transition_levels": []}}, "states": [{"method": "HSE06", "charge": 2, "stable_for_fermi_levels_eV": null, "net_spin_μB": 2, "structure": "One Cu lies on a 4-fold site of Zn, with 4 O at 1.86 to 1.98 Å. One In lies on a 4-fold site of Zn, with 4 O at 2.03 to 2.06 Å. Those two atoms are 3.31 Å apart. Its largest moments, in μB, are 1.01 on Cu, 0.28 on O, 0.26 on O and 0.26 on O.", "energy_eV": {"HSE06": -5586.992}, "of_which_Kumagai_Oba_correction_eV": 0.933}, {"method": "HSE06", "charge": 1, "stable_for_fermi_levels_eV": [0.0, 2.28], "net_spin_μB": 1, "structure": "One Cu lies on a 4-fold site of Zn, with 4 O at 1.91 to 2.14 Å. One In lies on a 4-fold site of Zn, with 4 O at 2.03 to 2.06 Å. Those two atoms are 3.39 Å apart. Its largest moments, in μB, are 0.79 on Cu.", "energy_eV": {"HSE06": -5587.315}, "of_which_Kumagai_Oba_correction_eV": 0.286, "nearest_atoms": ["Cu -0.81 -1.49 0.02", "In 0.81 1.49 -0.02", "O 0.88 -2.18 -0.56", "O -2.48 -2.21 -0.57", "O -0.78 -1.32 1.95", "O -0.87 0.54 -0.65", "O 2.53 0.56 -0.62", "O 0.83 3.45 -0.62", "O 0.83 1.50 2.05"], "next_state_found": {"method": "HSE06", "higher_by_eV": {"HSE06": 0.03}, "net_spin_μB": 1, "structure": "One Cu lies on a 4-fold site of Zn, with 4 O at 1.91 to 2.14 Å. One In lies on a 4-fold site of Zn, with 4 O at 2.04 to 2.05 Å. Those two atoms are 3.37 Å apart. Its largest moments, in μB, are 0.79 on Cu."}}, {"method": "HSE06", "charge": 0, "stable_for_fermi_levels_eV": [2.28, 2.53], "net_spin_μB": 0, "structure": "One Cu lies 0.51 Å from a 4-fold site of Zn, with 4 O at 1.92 to 2.38 Å. One In lies on a 4-fold site of Zn, with 4 O at 2.00 to 2.11 Å. Those two atoms are 3.52 Å apart.", "energy_eV": {"HSE06": -5585.033}, "of_which_Kumagai_Oba_correction_eV": 0, "nearest_atoms": ["Cu 0.00 -1.13 -1.35", "In 0.00 1.13 1.35", "O 1.80 -1.68 -1.75", "O -1.80 -1.67 -1.75", "O 0.00 -0.83 0.94", "O 1.70 2.16 0.85", "O -1.70 2.16 0.85", "O 0.00 1.18 3.45", "O 0.00 1.24 -1.62"], "next_state_found": {"method": "HSE06", "higher_by_eV": {"HSE06": 0.04}, "net_spin_μB": 0, "structure": "One Cu lies on a 4-fold site of Zn, with 4 O at 2.03 to 2.30 Å. One In lies on a 4-fold site of Zn, with 4 O at 2.00 to 2.07 Å. Those two atoms are 3.38 Å apart."}}], "search": {"charges_tried": [-2, -1, 0, 1, 2, 3], "r2SCAN_relaxations_in_the_small_cell": 301, "r2SCAN_relaxations_in_the_main_cell": 32, "HSE06_relaxations": 15}, "host_crystal": {"lattice": "relaxed in r²SCAN", "primitive_cell_Å": ["3.2351 0.0000 0.0000", "-1.6176 2.8017 0.0000", "0.0000 0.0000 5.2112"], "atoms_Å": ["Zn 0.0000 1.8678 5.2096", "Zn 1.6176 0.9339 2.6040", "O 0.0000 1.8678 1.9767", "O 1.6176 0.9339 4.5823"], "static_permittivity_in_r2SCAN_xx_yy_zz": [8.8, 8.8, 9.7], "supercells": {"small": {"atoms": 72, "nearest_image_Å": 10}, "main": {"atoms": 140, "nearest_image_Å": 12.4, "matrix": [[2, 4, -1], [1, -3, -1], [-4, -3, -1]], "k_point": [0.23, -0.23, 0.25]}, "large": {"atoms": 280, "nearest_image_Å": 16}}}, "run_times": ["search of many r²SCAN relaxations, four at a time, in the small cell, 9 runs (72 atoms): 511 to 1,473 s each on 16 vCPUs (AMD EPYC).", "r²SCAN relaxation, in the main cell, 37 runs: 40 to 388 s each on 8 vCPUs (AMD EPYC).", "HSE06 band edges, in the primitive cell (4 atoms): 8 s on 32 vCPUs (AMD EPYC).", "r²SCAN band edges, in the primitive cell, 2 runs (4 atoms): 5 to 10 s each on 32 vCPUs (AMD EPYC).", "HSE06 relaxation, in the main cell, 16 runs: 5 to 22 s each on one H100.", "r²SCAN relaxation, in the large cell: 57 s on 32 vCPUs (AMD EPYC).", "r²SCAN relaxation, in the large cell, 2 runs: 6 to 10 s each on one H100.", "PBE0 relaxation, in the main cell, 3 runs: 5 to 14 s each on one H100.", "PBE0 band edges, in the primitive cell (4 atoms): 7 s on 32 vCPUs (AMD EPYC)."]}